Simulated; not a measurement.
{"formula": "Sc5Ga2Sn2", "space_group": "Cmce", "property": "electric field gradients and quadrupole couplings", "method": {"name": "r²SCAN", "program": "dft", "known_error": "In our tests on 74 crystals, 83 quadrupole couplings of various elements lay typically 10% from the measured ones, and within 25% four times in five, though small ones can be far off."}, "notes": ["The gradients are for atoms at rest. Vzz is the tensor's principal value of largest size. A coupling is the size of eQVzz/h, for the isotope's tabulated quadrupole moment Q (Stone, IAEA, INDC(NDS)-0833, 2021). A site's number counts its element's sites in the structure's order.", "Spin–orbit coupling is left out, which can move the gradients at and beside Sn. In our tests it moved some heavy elements' by next to nothing, and Bi's in Bi₂Se₃ by over half."], "caution": "Some of these results are doubtful; see the notes after them.", "structure": {"cell": {"a": 14.505, "b": 7.481, "c": 7.355}, "sites": [["Sc", "4a", 0, 0, 0], ["Sc", "16g", 0.1301, 0.175, 0.3256], ["Ga", "8f", 0, 0.123, 0.624], ["Sn", "8d", 0.212, 0, 0]], "relaxed_in": "r²SCAN", "starting_structure": "a calculated one from the Alexandria database"}, "values": {"sites": {"Sc1": {"Vzz_1e21_V_per_m2": 0.8, "asymmetry": 0.93, "isotope": "45Sc", "quadrupole_coupling_size_MHz": 4.24, "highest_NQR_line_MHz": 0.824}, "Sc2": {"Vzz_1e21_V_per_m2": 1.87, "asymmetry": 0.48, "isotope": "45Sc", "quadrupole_coupling_size_MHz": 9.96, "highest_NQR_line_MHz": 2.08}, "Ga": {"Vzz_1e21_V_per_m2": 3.94, "asymmetry": 0.25, "Vzz_axis": "towards a neighbouring Ga", "isotope": "69Ga", "quadrupole_coupling_size_MHz": 16.3, "highest_NQR_line_MHz": 8.23}, "Sn": {"Vzz_1e21_V_per_m2": 14.8, "asymmetry": 0.07}}}, "ground_state": {"method": "r²SCAN", "program": "dft", "energy_above_hull_meV_per_atom": 38, "magnetic_order": "none"}, "notes_on_the_results": {"notes": ["By Löwdin's projections, Ga's p orbital along the axis of Vzz holds 0.84 electrons, and the two across it 1.03 each on average. These counts move charge from anions to cations, so they compare only between sites with like neighbours, and to about 0.03 electron. In our tests an imbalance of under 0.2 electron followed the gradient poorly.", "At Sc1, Sc2 and Sn, a coarser mesh of k-points may change the gradient by up to a quarter, or by 0.04 × 10²¹ V/m² where it is small.", "Where the asymmetry is near 1, Vzz's sign and axis say little."]}, "run_times": {"this_property": ["r²SCAN single point with electric field gradients, 2 runs (18 atoms): 10 s (256 k-points) and 22 s (504 k-points) on 16 vCPUs (AMD EPYC).", "r²SCAN single point (18 atoms, 256 k-points): 16 s on 16 vCPUs (AMD EPYC).", "Together these used 13 vCPU-minutes."]}}